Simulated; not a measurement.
{"formula": "Hf2N2Se", "space_group": "P6_3/mmc", "property": "shifts of the vibrations at Γ with pressure", "method": {"name": "harmonic modes at Γ, from force constants by perturbation theory in r²SCAN, in cells with 2% less and more volume, with the shape and atoms relaxed", "program": "Our DFT code, with our own scripts for the modes and their slopes", "known_error": "In our tests on 14 insulators without moments, half of 62 measured slopes, all under 10 cm⁻¹ per GPa, were met within 0.4, and nine in ten within 1.1."}, "notes": ["A Grüneisen parameter is −d ln ν/d ln V, and a slope is that times the frequency over the bulk modulus, both at zero pressure and 0 K.", "In our tests, two codes' Grüneisen parameters differed by up to 0.15 for lines above 170 cm⁻¹, and mostly by up to 0.4 for those from 90 to 150, and none under 90 was compared. For a line near 90 cm⁻¹ that pressure softens fast, they were −5.9 and −4.4.", "Polar modes are taken at their transverse frequencies.", "The values leave out spin–orbit coupling."], "values": {"highest_mode_slope_cm-1_per_GPa": 2.0, "highest_mode_gruneisen_parameter": 0.53, "least_gruneisen_parameter_of_modes_from_50_cm-1": 0.53, "modes": [{"frequency_cm-1": 51, "symmetry": "E2u", "allowed_in": "neither Raman nor infrared", "gruneisen_parameter": 3.1, "slope_cm-1_per_GPa": 1.0, "kinetic_energy_and_motion": "Hf 94%"}, {"frequency_cm-1": 101, "symmetry": "E2g", "allowed_in": "Raman", "gruneisen_parameter": 0.6, "slope_cm-1_per_GPa": 0.4, "kinetic_energy_and_motion": "Hf 61%, Se 38%"}, {"frequency_cm-1": 105, "symmetry": "B2u", "allowed_in": "neither Raman nor infrared", "gruneisen_parameter": 1.7, "slope_cm-1_per_GPa": 1.1, "kinetic_energy_and_motion": "Hf 93%"}, {"frequency_cm-1": 119, "symmetry": "E1g", "allowed_in": "Raman", "gruneisen_parameter": 0.9, "slope_cm-1_per_GPa": 0.6, "kinetic_energy_and_motion": "Hf 98%"}, {"frequency_cm-1": 146, "symmetry": "E1u", "allowed_in": "infrared", "gruneisen_parameter": 2.3, "slope_cm-1_per_GPa": 2.0, "kinetic_energy_and_motion": "Se 83%, Hf 17%"}, {"frequency_cm-1": 151, "symmetry": "B1g", "allowed_in": "neither Raman nor infrared", "gruneisen_parameter": 0.9, "slope_cm-1_per_GPa": 0.8, "kinetic_energy_and_motion": "Hf 58%, Se 42%"}, {"frequency_cm-1": 151, "symmetry": "E2g", "allowed_in": "Raman", "gruneisen_parameter": 2.2, "slope_cm-1_per_GPa": 1.9, "kinetic_energy_and_motion": "Se 62%, Hf 38%"}, {"frequency_cm-1": 162, "symmetry": "A2u", "allowed_in": "infrared", "gruneisen_parameter": 4.1, "slope_cm-1_per_GPa": 3.9, "kinetic_energy_and_motion": "Se 78%, Hf 20%"}, {"frequency_cm-1": 200, "symmetry": "A1g", "allowed_in": "Raman", "gruneisen_parameter": 0.92, "slope_cm-1_per_GPa": 1.1, "kinetic_energy_and_motion": "Hf 100%"}, {"frequency_cm-1": 239, "symmetry": "B1g", "allowed_in": "neither Raman nor infrared", "gruneisen_parameter": 1.55, "slope_cm-1_per_GPa": 2.2, "kinetic_energy_and_motion": "Se 58%, Hf 42%"}, {"frequency_cm-1": 505, "symmetry": "E1u", "allowed_in": "infrared", "gruneisen_parameter": 1.55, "slope_cm-1_per_GPa": 4.6, "kinetic_energy_and_motion": "N 94%; stretches Hf–N"}, {"frequency_cm-1": 506, "symmetry": "E2u", "allowed_in": "neither Raman nor infrared", "gruneisen_parameter": 1.55, "slope_cm-1_per_GPa": 4.7, "kinetic_energy_and_motion": "N 94%; stretches Hf–N"}, {"frequency_cm-1": 513, "symmetry": "A2u", "allowed_in": "infrared", "gruneisen_parameter": 0.59, "slope_cm-1_per_GPa": 1.8, "kinetic_energy_and_motion": "N 93%; stretches Hf–N"}, {"frequency_cm-1": 592, "symmetry": "E1g", "allowed_in": "Raman", "gruneisen_parameter": 1.32, "slope_cm-1_per_GPa": 4.6, "kinetic_energy_and_motion": "N 98%; stretches Hf–N"}, {"frequency_cm-1": 593, "symmetry": "E2g", "allowed_in": "Raman", "gruneisen_parameter": 1.32, "slope_cm-1_per_GPa": 4.7, "kinetic_energy_and_motion": "N 98%; stretches Hf–N"}, {"frequency_cm-1": 594, "symmetry": "B1g", "allowed_in": "neither Raman nor infrared", "gruneisen_parameter": 0.69, "slope_cm-1_per_GPa": 2.5, "kinetic_energy_and_motion": "N 100%; stretches Hf–N"}, {"frequency_cm-1": 596, "symmetry": "A1g", "allowed_in": "Raman", "gruneisen_parameter": 0.7, "slope_cm-1_per_GPa": 2.5, "kinetic_energy_and_motion": "N 100%; stretches Hf–N"}, {"frequency_cm-1": 645, "symmetry": "B2u", "allowed_in": "neither Raman nor infrared", "gruneisen_parameter": 0.53, "slope_cm-1_per_GPa": 2.0, "kinetic_energy_and_motion": "N 93%; stretches Hf–N"}], "bulk_modulus_GPa": 169, "percent_change_of_axes_for_1_percent_of_volume": {"a": 0.3, "c": 0.39}}, "structure": {"cell": {"a": 3.616, "c": 13.185}, "sites": [["Hf", "4f", "1/3", "2/3", 0.0981], ["N", "4f", "1/3", "2/3", 0.5659], ["Se", "2b", 0, 0, 0.25]], "relaxed_in": "r²SCAN", "starting_structure": "a calculated one from the Open Quantum Materials Database"}, "ground_state": {"method": "r²SCAN", "program": "our DFT code", "energy_above_hull_meV_per_atom": 0, "magnetic_order": "none"}, "notes_on_the_results": {"notes": ["A separate calculation of its harmonic spectrum, by frozen waves, found no imaginary mode at its own wavevectors.", "The remaining notes are on the crystal's structure and ground state.", "An estimate puts this formula's other structure higher. It rests on a stored DFT result in VASP's r²SCAN+rVV10, shifted by a fit to the scale of our DFT code's r²SCAN. Only the shift depends on a structure that a learned potential relaxed.", "At its size, the gap in r²SCAN is typically 20 to 40% too narrow, by our tests, and can be under half the real one."]}, "run_times": {"this_property": ["Our DFT code, r²SCAN relaxation in a fixed cell, 5 runs (10 atoms, 300 k-points): from 21 s (3 steps) to 29 s (4 steps) on 4 vCPUs (AMD EPYC), summing to 2.0 min.", "Our DFT code, r²SCAN DFPT Γ-point phonons with their ground state, 3 runs (10 atoms, 128 k-points): 13 to 19 s each on 16 vCPUs (AMD EPYC), summing to 46 s.", "Together these used 20 vCPU-minutes."]}}